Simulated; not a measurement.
{"formula": "C16H18ClN3O2", "space_group": "P-1", "property": "spin–orbit splittings at the band edges", "method": {"name": "r²SCAN with spin–orbit coupling", "program": "dft", "known_error": "In our tests on 11 semiconductors with no atom heavier than tellurium, r²SCAN's split-off energies were typically 5% under the measured ones (in Carrier and Wei, arXiv:cond-mat/0403409), while its gaps are usually too narrow, and its spin splittings have had only one test against measurement (Sakano et al., arXiv:1205.3005)."}, "notes": ["The bands, and so the gap, were made self-consistent with spin–orbit coupling, with no atom moved.", "The crystal has an inversion, which with time reversal keeps every level twofold, so no band's spins are split.", "Coordinates of k are in the reciprocal axes of the conventional cell.", "The remaining notes are on the crystal's structure and ground state.", "In a crystal of molecules, the gap in r²SCAN+rVV10 was typically 35 to 45% narrower than by G₀W₀ in our tests."], "structure": {"cell": {"a": 6.602, "b": 9.344, "c": 12.147, "alpha": 93.27, "beta": 96.48, "gamma": 93.54}, "sites": [["C", "2i", 0.1087, 0.104, 0.184], ["C", "2i", 0.1215, 0.9812, 0.2435], ["C", "2i", 0.141, 0.2388, 0.2395], ["C", "2i", 0.1705, 0.9941, 0.3585], ["C", "2i", 0.1885, 0.2517, 0.3549], ["C", "2i", 0.2059, 0.1283, 0.4157], ["C", "2i", 0.2224, 0.388, 0.4186], ["C", "2i", 0.2419, 0.2808, 0.6036], ["C", "2i", 0.2481, 0.4063, 0.5333], ["C", "2i", 0.2682, 0.557, 0.5555], ["C", "2i", 0.2811, 0.1413, 0.5382], ["C", "2i", 0.3028, 0.6425, 0.6597], ["C", "2i", 0.3132, 0.5822, 0.7631], ["C", "2i", 0.331, 0.7927, 0.6592], ["C", "2i", 0.3587, 0.6699, 0.8586], ["C", "2i", 0.3724, 0.8756, 0.7567], ["H", "2i", 0.0563, 0.3477, 0.9304], ["H", "2i", 0.0739, 0.0956, 0.0943], ["H", "2i", 0.0966, 0.8752, 0.201], ["H", "2i", 0.0926, 0.2705, 0.635], ["H", "2i", 0.1301, 0.3344, 0.1931], ["H", "2i", 0.1838, 0.8973, 0.4037], ["H", "2i", 0.2229, 0.4152, 0.0208], ["H", "2i", 0.2254, 0.5484, 0.2985], ["H", "2i", 0.2151, 0.0501, 0.5776], ["H", "2i", 0.2894, 0.4682, 0.7714], ["H", "2i", 0.3226, 0.8424, 0.581], ["H", "2i", 0.3569, 0.296, 0.6762], ["H", "2i", 0.3524, 0.1986, 0.9356], ["H", "2i", 0.372, 0.6299, 0.9409], ["H", "2i", 0.3972, 0.9912, 0.763], ["H", "2i", 0.4307, 0.8723, 0.9281], ["H", "2i", 0.4469, 0.1314, 0.5462], ["H", "2i", 0.4387, 0.8047, 0.1062], ["O", "2i", 0.1954, 0.3362, 0.9641], ["O", "2i", 0.4606, 0.1333, 0.9247], ["N", "2i", 0.2288, 0.5212, 0.3796], ["N", "2i", 0.2577, 0.6252, 0.46], ["N", "2i", 0.3878, 0.8126, 0.8538], ["Cl", "2i", 0.2479, 0.6114, 0.1367]], "relaxed_in": "r²SCAN+rVV10", "starting_structure": "a measured one from the Crystallography Open Database"}, "values": {"r²SCAN_gap_without_the_coupling_eV": 2.28, "r²SCAN_gap_with_the_coupling_eV": 2.28, "valence_top_at": "Γ", "conduction_bottom_at": "near k = (−0.08, 0.46, 0.04)", "valence_spin_splitting_meV": 0, "valence_spin_splitting_coefficient_α_eV_Å": 0, "conduction_spin_splitting_meV": 0, "conduction_spin_splitting_coefficient_α_eV_Å": 0}, "ground_state": {"method": "r²SCAN+rVV10", "program": "dft", "energy_above_hull_meV_per_atom": 164, "magnetic_order": "none"}, "notes_on_the_results": {"notes": ["Without the coupling, neither edge is a threefold level that lies clear of the other bands, so no split-off energy is given."]}, "run_times": {"this_property": ["r²SCAN single point, 2 runs (80 atoms): 7 s (12 k-points) and 37 s (60 k-points) on 16 vCPUs.", "r²SCAN single point with band energies, 2 runs (80 atoms, 12 k-points): 14 s (bands at 15 k-points) and 26 s (bands at 85 k-points) on 16 vCPUs (AMD EPYC).", "r²SCAN+SOC single point with band energies (80 atoms, 12 k-points, with a search for the band edges over many further k-points): 31 s on 16 vCPUs (AMD EPYC).", "Together these used 31 vCPU-minutes."]}}